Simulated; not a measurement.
{"formula": "La7Mo7O30", "space_group": "R-3", "property": "effective masses", "method": {"name": "r²SCAN+U without spin–orbit coupling or phonons, as the bare bands' conductivity masses, averaged over each edge's carriers at 300 K", "program": "The DFT code and BoltzTraP2 26.3.1"}, "notes": ["A carrier's mass is the harmonic mean over directions.", "The distance to the next band is the least at one k-point, among the states within 0.1 eV of the edge.", "A density-of-states mass is that of one band with both spins which would hold as many carriers.", "The moments are held in their order, which a real crystal may have lost at 300 K. Another order, even of nearly the same energy, can halve or double a heavy mass.", "Values are capped at 50 mₑ. A heavier mass is only rough, and the interpolation's noise can make it far too light.", "These masses can depend strongly on the U, and with the same U two codes differed by a quarter in one of our tests. Real carriers in such a crystal may hop as small polarons, which are left out.", "Coordinates of k are in the reciprocal axes of the conventional cell.", "The remaining notes are on the crystal's structure and ground state.", "The gap in r²SCAN+U may be too narrow, but a U on Mo or W can also open a gap in a crystal that is really a metal.", "r²SCAN+U can choose the wrong magnetic order, or give one to a crystal that really has none."], "caution": "Some of these results are doubtful; see the notes after them.", "values": {"electron_mass_mₑ": 2.1, "electron_masses_by_direction_mₑ": {"in the ab plane": 2.8, "along c": 1.4}, "electron_density_of_states_mass_mₑ": 1.3, "effective_density_of_conduction_states_at_300_K_per_cm3": 3.6e+19, "conduction_bottom_at": "Γ", "distance_to_the_next_conduction_band_of_its_spin_eV": 0.11, "distance_to_the_conduction_bottom_of_the_other_spin_eV": 0.11, "hole_mass_mₑ": 50, "hole_masses_by_direction_mₑ": {"in the ab plane": "over 50", "along c": 19}, "hole_density_of_states_mass_mₑ": 8.8, "effective_density_of_valence_states_at_300_K_per_cm3": 6.5e+20, "valence_top_at": "zone-boundary point k = (0, 1, 0.5)", "distance_to_the_next_valence_band_of_its_spin_eV": 0.25, "distance_to_the_valence_top_of_the_other_spin_eV": 1.76}, "structure": {"cell": {"a": 17.083, "c": 6.872}, "sites": [["La", "3a", 0, 0, 0], ["La", "18f", 0.0136, 0.2168, 0.3296], ["Mo", "3b", 0, 0, 0.5], ["Mo", "18f", 0.0088, 0.1964, 0.8291], ["O", "18f", 0.0373, 0.9279, 0.3048], ["O", "18f", 0.0421, 0.4224, 0.6622], ["O", "18f", 0.0522, 0.5936, 0.9738], ["O", "18f", 0.0558, 0.8832, 0.9595], ["O", "18f", 0.0951, 0.2391, 0.6396]], "relaxed_in": "r²SCAN+U (U = 2.7 eV on Mo)", "starting_structure": "a calculated one from the Materials Project"}, "ground_state": {"method": "r²SCAN+U", "program": "dft", "energy_above_hull_meV_per_atom": 1, "magnetic_order": "ferromagnetic", "kind_of_order_is_decided_in_this_method": false}, "notes_on_the_results": {"notes": ["Holes, whose edge lies at the zone-boundary point k = (0, 1, 0.5): 250 mₑ in the ab plane and 19.1 along c, with a harmonic mean of 49.8. Their density-of-states mass, that of one band with both spins which would hold as many carriers as all their valleys do, is 8.76 mₑ. At the edge's own wavevector, the next band of its spin lies 0.25 eV lower. Among the states within 0.1 eV of the edge, that vertical distance is no smaller. The other spin's edge lies about 1.76 eV lower.", "HSE06 puts the valence top at Γ, so the holes' masses may differ from these.", "The remaining notes are on the crystal's structure and ground state.", "The magnetic order is undecided, since the lowest states are too close to rank with confidence.", "The gap depends on the order: in r²SCAN+U and on the same k-points, another state, with opposed spins and no net moment, has a gap that is 0.07 eV wider."], "on_the_method": {"known_error": "We have no test on magnets or on bands as narrow as its holes', whose masses depend strongly on the functional and the U, and whose real carriers often hop as small polarons."}}, "run_times": {"this_property": ["r²SCAN+U single point with band energies, 5 runs (44 atoms, 128 k-points, spin-polarised): from 79 s (bands at 22 k-points) to 10 min (bands at 320 k-points) on 16 vCPUs, summing to 22 min.", "BoltzTraP2, band interpolation and Boltzmann transport (44 atoms, 16 bands, 132 irreducible k-points): 5 s on 4 vCPUs (AMD EPYC).", "Together these used 5.9 vCPU-hours."]}}